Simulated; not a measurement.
{"formula": "TaNi2", "space_group": "I4/mmm", "property": "shifts of the vibrations at Γ with pressure", "method": {"name": "harmonic modes at Γ, from force constants by perturbation theory in r²SCAN, in cells with 2% less and more volume, with the shape and atoms relaxed", "program": "The DFT code, with our own scripts for the modes and their slopes", "known_error": "In our only test on a metal, Sb, the slope was nearly twice the measured one, while in 14 insulators without moments, half of 62 measured slopes, all under 10 cm⁻¹ per GPa, were met within 0.4."}, "notes": ["A Grüneisen parameter is −d ln ν/d ln V, and a slope is that times the frequency over the bulk modulus, both at zero pressure and 0 K.", "In our tests, two codes' Grüneisen parameters differed by up to 0.15 for lines above 170 cm⁻¹, and mostly by up to 0.4 for those from 90 to 150, and none under 90 was compared.", "The k-points can move a metal's low modes far: in our tests a denser mesh raised one by half in one metal, and made a large imaginary one real in another.", "Wavevectors q are in the reciprocal axes of the conventional cell.", "The values leave out spin–orbit coupling."], "caution": "Some of these results are doubtful; see the notes after them.", "structure": {"cell": {"a": 3.145, "c": 7.827}, "sites": [["Ta", "2a", 0, 0, 0], ["Ni", "4e", 0, 0, 0.3336]], "relaxed_in": "r²SCAN", "starting_structure": "a measured one from the Crystallography Open Database"}, "values": {"highest_mode_slope_cm-1_per_GPa": 1.8, "highest_mode_gruneisen_parameter": 1.61, "least_gruneisen_parameter_of_modes_from_50_cm-1": 1.61, "modes": [{"frequency_cm-1": 175, "symmetry": "Eu", "allowed_in": "infrared", "gruneisen_parameter": 1.94, "slope_cm-1_per_GPa": 1.4, "kinetic_energy_and_motion": "Ni 61%, Ta 39%"}, {"frequency_cm-1": 205, "symmetry": "Eg", "allowed_in": "Raman", "gruneisen_parameter": 2.41, "slope_cm-1_per_GPa": 2.1, "kinetic_energy_and_motion": "Ni 100%"}, {"frequency_cm-1": 214, "symmetry": "A2u", "allowed_in": "infrared", "gruneisen_parameter": 2.08, "slope_cm-1_per_GPa": 1.9, "kinetic_energy_and_motion": "Ni 61%, Ta 39%"}, {"frequency_cm-1": 258, "symmetry": "A1g", "allowed_in": "Raman", "gruneisen_parameter": 1.61, "slope_cm-1_per_GPa": 1.8, "kinetic_energy_and_motion": "Ni 100%"}], "bulk_modulus_GPa": 233, "percent_change_of_axes_for_1_percent_of_volume": {"a": 0.35, "c": 0.31}}, "ground_state": {"method": "r²SCAN", "program": "dft", "energy_above_hull_meV_per_atom": 4, "magnetic_order": "none"}, "notes_on_the_results": {"notes": ["If it's really a metal, free electrons largely hide the infrared lines.", "Its harmonic spectrum, by frozen waves, has a mode of 10i cm⁻¹ at q = (1/2, 1/2, 0), so the crystal may distort at 0 K, and all of this is for the undistorted structure."]}, "run_times": {"this_property": ["r²SCAN relaxation in a fixed cell, 5 runs (3 atoms, 5,400 k-points): from 5 s (1 step) to 9 s (3 steps) on 16 vCPUs (AMD EPYC), summing to 37 s.", "r²SCAN DFPT Γ-point phonons with their ground state, 3 runs (3 atoms, 5,400 k-points): 2.3 min each on 16 vCPUs (AMD EPYC), summing to 6.9 min.", "Together these used 2.0 vCPU-hours."]}}